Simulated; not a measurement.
{"formula": "Ra2UZrO6", "space_group": "Fm-3m", "property": "magnetic ordering temperature, exchange couplings and magnons", "method": {"name": "r²SCAN+U (U = 1 eV on uranium) fit to collinear orders' energies, with a classical Monte Carlo", "program": "The DFT code and UppASD 6.0.2", "known_error": "Our tests had too few crystals with such spins to give its error."}, "notes": ["The couplings are from the energies of collinear orders, with the relaxed crystal held. 10 runs were made, in cells of up to 40 atoms. The k-meshes have 16 to 36 points. The order's distortion, which is averaged out of the structure, is left out of these runs too. It lowers the calculated order, so the model can understate that order's stability and its ordering temperature.", "The Curie–Weiss temperature is much rougher than an ordering temperature, and can have the wrong sign where couplings compete.", "With the same couplings, quantum spins S would have mean-field and Curie–Weiss temperatures (S + 1)/S times as large as these classical ones.", "With a U the couplings and magnons may still be too strong. Classical spins order too low, which can hide that in the temperature.", "The remaining notes are on the crystal's structure and ground state.", "Nearly all the compounds of Ra from which the hull is built are copies of like elements' compounds, so a missing competing phase is likelier than usual.", "The ground state's moments on uranium are the spins alone, without the orbital moments that spin–orbit coupling brings. The real moments on uranium, and their order, may be quite different, or they may vanish.", "In our tests on UO₂, CeO₂ and CeF₃, the gap in r²SCAN+U was about 1 to 3 eV too narrow (against the measured gaps in Chen and Kaltsoyannis, J. Phys. Chem. C 126, 11426, 2022; Lukens et al., Chemical Science, 2023; and Itoh et al., Journal of Luminescence, 2009).", "With spin–orbit coupling a gap in r²SCAN+U is usually too narrow, so it needn't be nearer the real one than the gap without.", "r²SCAN+U can choose the wrong magnetic order, or give one to a crystal that really has none."], "caution": "Some of these results are doubtful; see the notes after them.", "values": {"neel_temperature_K": null}, "structure": {"cell": {"a": 8.736}, "sites": [["Ra", "8c", 0.25, 0.25, 0.25], ["U", "4a", 0, 0, 0], ["Zr", "4b", 0.5, 0.5, 0.5], ["O", "24e", 0.2581, 0, 0]], "relaxed_in": "r²SCAN+U (U = 1 eV on uranium)", "starting_structure": "a guess, made by putting other elements into another crystal's structure, with its cell estimated from like compounds, by learned potentials and a fit to DFT's volumes"}, "ground_state": {"method": "r²SCAN+U", "program": "dft", "energy_above_hull_meV_per_atom": 4, "magnetic_order": "antiferromagnetic"}, "notes_on_the_results": {"notes": ["The fit is too poor for any of the figures below to be given as a value. Such a misfit comes from couplings of more than two spins, from orbitals that are filled differently in different orders, or from longer couplings than could be fitted.", "They are fitted to E = −Σ J e·e over pairs of unit vectors, so a positive J favours parallel spins. There are 2 couplings, out to 8.7 Å, which take in those of longer bonds. Of the couplings, 1 is too small to tell from none, and taken as none. The fit misses the energies by 0.18 meV per spin, where those energies span 0.75 meV per spin. The spins are U 2.0 μB, by the orders' net moments. Spin–orbit coupling is left out, and the functional describes the f moments of U badly, so what follows may be far from the truth.", "The chief couplings in meV, each with the first atom's number of such neighbours and how their spins lie: U–U −0.07 (6 at 8.74 Å, opposed).", "All of one atom's couplings add up to: U +0.41 meV. In such a sum each counts as positive where it favours this order. In the model, parallel spins lie 0.41 meV per spin above this order, with the structure held.", "In the model this order is stable against every small turn, so no spiral, canting or other order lies lower.", "In a classical Monte Carlo (UppASD) it orders at 1.2 K, against 1.6 K in mean field. The order's stiffness depends on distant couplings, which stand in for all longer ones, so the Monte Carlo's figure is rough. The Curie–Weiss temperature is −1.6 K for these classical spins.", "Magnons, by UppASD's linear spin-wave theory without anisotropy: their band is 0.41 meV wide, and long waves travel at 0.31 km/s. But the long waves depend too much on distant couplings for that to be given as a value.", "The remaining notes are on the crystal's structure and ground state.", "An order of the f orbitals strains the crystal by up to 0.5% and shifts atoms by up to 0.01 Å, which is averaged out in the structure that is given."]}, "run_times": {"this_property": ["r²SCAN+U single point, 6 runs (spin-polarised): from 39 s (20 atoms, 32 k-points) to 6.8 min (40 atoms, 16 k-points) on 4 vCPUs (Intel Xeon), summing to 16 min.", "r²SCAN+U single point, 4 runs (40 atoms, spin-polarised): from 35 s to 1.9 min (both of those: 18 k-points) on 16 vCPUs, summing to 5.2 min.", "UppASD, classical Heisenberg Monte Carlo temperature scan with the model's ground state and spin waves (2 spins and 6 couplings per cell, supercells of some thousands of spins): 29 s on 16 vCPUs (AMD EPYC).", "Together these used 2.6 vCPU-hours."]}}